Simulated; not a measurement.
{"formula": "LaY2Bi2", "space_group": "P4/mbm", "property": "altermagnetism and spin splitting", "method": {"name": "r²SCAN+rVV10", "program": "dft", "known_error": "Its classing of a given order agreed with a second analysis for all 137 antiferromagnets in our tests, so it is as sure as the calculated order and structure."}, "notes": ["The values leave out spin–orbit coupling.", "The remaining notes are on the crystal's structure and ground state.", "r²SCAN+rVV10 can give a metal moments that are too large, or that the real one lacks, and can choose the wrong order."], "caution": "The crystal's structure or ground state is in some doubt; see the notes after the results.", "values": {"is_altermagnet": false, "largest_spin_moment_within_a_sphere_μB": 0.22, "best_other_order_less_best_altermagnet_meV_per_magnetic_atom": -4.1}, "structure": {"cell": {"a": 8.634, "c": 4.144}, "sites": [["La", "2a", 0, 0, 0], ["Y", "4h", 0.1501, 0.6501, 0.5], ["Bi", "4g", 0.3518, 0.8518, 0]], "relaxed_in": "r²SCAN+rVV10", "starting_structure": "a calculated one from the Alexandria database"}, "ground_state": {"method": "r²SCAN+rVV10", "program": "dft", "energy_above_hull_meV_per_atom": 79, "magnetic_order": "antiferromagnetic", "kind_of_order_is_decided_in_this_method": false}, "notes_on_the_results": {"notes": ["In the calculated order, spins are parallel out to 3.67 Å, and opposed in all of the Y–Y pairs at 4.14 Å and in none at 4.65 Å. The real crystal's pattern can be another.", "It isn't an altermagnet, since a translation takes one spin's atoms to the other's, which makes the two spins' bands the same at every k-point. Of the orders that were searched, the best altermagnet lies 4.1 meV per Y higher. That compares the best order of each sort on the structure and k-points of the search's rougher runs, and so leaves out what each gains by relaxing.", "The remaining notes are on the crystal's structure and ground state.", "The magnetic order is undecided, since the lowest states are too close to rank with confidence."]}}